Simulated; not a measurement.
{"formula": "MgAl2S4", "space_group": "Pnma", "property": "point defect", "of": {"defect": "N on S's site", "site": ["S", "4c", 0.4158, 0.25, 0.2868]}, "method": {"name": "r²SCAN supercell at one k-point, searched from several starting structures in PBEsol, corrected for its size, and set against HSE06's band edges", "program": "VASP 6.6.1, with our DFT code for the band edges and the permittivity, and pydefect 0.10.1 for the correction", "known_error": "Twenty-four acceptors' levels were 0.26 eV from measured ones on average, and mostly too deep, and localised holes were up to 0.8 eV too deep; formation energies were 0.5 eV off for Schottky and Frenkel pairs, nearly all in halides, and a like calculation of neutral oxygen vacancies was 0.8 eV off."}, "notes": ["The remaining notes are on the crystal's structure and ground state.", "The gap in r²SCAN is typically 20 to 30% too narrow, by our tests."], "caution": "Some of these results are doubtful; see the notes after them.", "values": {"host_band_gap_eV": 4.06, "stable_charges": [0, -1], "further_charges_may_be_stable": true, "transition_levels": [{"charges": "0/-1", "above_valence_band_eV": 0.95, "below_conduction_band_eV": 3.11, "kind": "hole localised at the defect"}], "formation_energy_with_fermi_level_at_valence_band_top_eV": {"0": 2.58, "-1": 3.53}, "formation_energy_with_fermi_level_in_mid_gap_eV": 1.5, "growth_for_these_energies": {"favours_the_defect": "most", "chemical_potentials_from_elements_at_0_K_eV": {"N": -1.03, "S": -0.66}, "in_equilibrium_with": ["N₂ gas at 1000 K and 1 bar", "solid AlN from the Materials Project", "solid MgS from the Materials Project"]}, "unpaired_electrons": {"0": 1, "-1": 0}, "capture_of_a_carrier": {"charge_before": 0, "captures": "electron", "zero_phonon_line_eV": 3.11, "relaxation_energy_eV": 1.11, "mean_phonon_energy_meV": 39, "huang_rhys_factor": 28.0, "classical_barrier_to_nonradiative_capture_eV": 0.91, "emission_peak_if_radiative_eV": 2.0, "emission_width_at_300_K_eV": 0.61}}, "structure": {"cell": {"a": 12.549, "b": 7.234, "c": 5.925}, "sites": [["Mg", "4c", 0.2347, 0.25, 0.4979], ["Al", "4a", 0, 0, 0], ["Al", "4c", 0.4149, 0.25, 0.91], ["S", "4c", 0.0739, 0.25, 0.7711], ["S", "4c", 0.4158, 0.25, 0.2868], ["S", "8d", 0.158, 0.5048, 0.2396]], "relaxed_in": "r²SCAN", "starting_structure": "a measured one from the Crystallography Open Database"}, "ground_state": {"method": "r²SCAN", "program": "our DFT code", "energy_above_hull_meV_per_atom": 0, "magnetic_order": "none"}, "notes_on_the_results": {"notes": ["Charges from +1 to −1 were calculated, in a supercell of 112 atoms whose images lie 13.9 Å apart. There, at one mean-value k-point, away from Γ, VASP relaxed eleven defect structures with PBEsol, and then, with r²SCAN, the best at each charge that the defect held. A relaxation stops, often at its first step in the second functional, once it is predicted to gain under 4 meV more in the first or 8 meV in the second, and that gain is counted. One that runs out of steps may have up to 50 meV left. The size correction (after Kumagai and Oba) uses a static permittivity of 9.3 to 10.1 by axis. Of three sites it is on the one that is lowest at a charge of −1, by 0.17 and 0.60 eV in PBEsol. Its other charges were started only there, and on another site its levels may differ.", "Aligned by the mean electrostatic potential, HSE06's valence-band top lies 0.44 eV below r²SCAN's, and its conduction-band bottom 0.09 eV above r²SCAN's, whose gap is 3.53 eV with the supercell's settings. Unless it is said below, a deep level stays put while those edges move, so its depth changes by that edge's shift.", "At the level (0/−1) the hole is localised on a single N (one with 3 Al and 1 Mg neighbours). Its energy is taken from the orbital that it empties, in the distorted cell with that orbital filled, since r²SCAN would spread it out, and moves with the valence-band top from r²SCAN to HSE06. It isn't known whether the defect can turn positive, since no starting structure put a second hole into the first one's distortion.", "At a charge of −1, it has 3 Al at 1.85 to 1.95 Å and 1 Mg at 2.22 Å, where S had 3 Al at 2.23 to 2.45 Å and 1 Mg at 2.59 Å. At a charge of 0 the defect has the localised hole. 74% of its orbital is on one N. The N's 3 bonds to Al, of 1.85 to 1.95 Å, lengthen by 0.05 Å, and its bond to Mg, of 2.22 Å, lengthens by 0.95 Å. The N moves 0.42 Å relative to those neighbours.", "At a charge of 0 the defect can capture an electron from the conduction-band bottom, which frees 3.11 eV. The atoms then move, by 3.9 amu^½ Å in mass-weighted distance, and give 1.11 eV to phonons, so the emission peaks at 2.00 eV. Of that relaxation, 0.18 eV is the correction for the cell's size, mostly for the ions' polarisation beyond it. The motion and its forces are only those within the cell. By the forces that set off that motion, the phonons' mean energy is 39 meV, and so the Huang–Rhys factor is 28. That makes the band 0.49 eV wide at half its height in the cold, and 0.61 eV at 300 K. The two states' parabolas cross 0.91 eV up, which is the classical barrier to capture without light. Any error in HSE06's gap passes into these energies. Stiff modes rule the phonons' mean energy, so the Huang–Rhys factor is a lower bound. In our tests in GaN, this method's emission peaks were 0.15 to 0.9 eV too low.", "By this method a hole also traps itself in the perfect crystal, by 0.26 eV, so no more than the rest of its depth binds it to the defect.", "With the Fermi level at the valence-band top, the formation energy is 3.83 eV at a charge of +1. By these runs that charge is never stable, and in a larger cell the defect may not keep it.", "N₂ is taken as no richer than at 1000 K and 1 bar, and all else is at 0 K. With the Fermi level less than 0.53 eV below the conduction-band bottom its energy is below zero, so it would form until it had pushed the Fermi level back.", "Only the nearest neighbours are listed, so longer bonds may be left out. HSE06 often makes so wide a gap too narrow, by a few tenths of an eV or, in the widest, by over 2 eV, so levels may lie further from one edge or both than is given, and one just inside the true gap may be missed. The edges' error also passes into the formation energies of charged states, and of those with a shallow or localised carrier.", "The remaining notes are on the crystal's structure and ground state.", "Only estimates put some other structures of this formula higher, so one may still be lower. They rest on stored DFT results in ABINIT's r²SCAN, shifted by a fit to the scale of our DFT code's r²SCAN. Only the shift depends on structures that a learned potential relaxed."]}, "run_times": {"this_property": ["Our DFT code, r²SCAN single point (28 atoms, 16 k-points): 13 s on 4 vCPUs (AMD EPYC).", "Our DFT code, HSE06 single point with band energies (28 atoms, 18 k-points, bands at 4 k-points): 3.2 min on 16 vCPUs (AMD EPYC).", "Our DFT code, r²SCAN single point with band energies (28 atoms, 40 k-points, bands at 4 k-points): 18 s on 4 vCPUs (AMD EPYC).", "Our DFT code, r²SCAN DFPT Γ-point phonons, permittivity and Born charges with their ground state (28 atoms, 16 k-points, further k-points of its own for the field's response): 67 s on 16 vCPUs (AMD EPYC).", "pydefect, finite-size charge corrections, 19 runs: 2 to 4 s each on 4 vCPUs, summing to 50 s.", "Its runs, timed or not, include those on the perfect crystal, and any on an element, but not those behind its hull of competing phases."]}}